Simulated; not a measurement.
{"formula": "Sr6N3HI2", "space_group": "P-3m1", "property": "band gap", "method": {"name": "HSE06, without phonons or spin–orbit coupling, but for the values that name the coupling", "program": "dft", "known_error": "In our tests on 150 semiconductors to which it gave 1 to 4 eV, HSE06 missed the measured gap by 0.3 eV on average, and was up to about 1 eV too narrow in ionic ones."}, "notes": ["The change that spin–orbit coupling makes to the gap is from HSE06 made self-consistent with it."], "values": {"band_gap_eV": 2.87, "gap_type": "direct", "valence_top_at": "L", "conduction_bottom_at": "L", "least_direct_gap_eV": 2.87, "band_gap_with_spin_orbit_eV": 2.86, "least_direct_gap_with_spin_orbit_eV": 2.86}, "structure": {"cell": {"a": 3.937, "c": 21.612}, "sites": [["Sr", "2c", 0, 0, 0.2978], ["Sr", "2d", "1/3", "2/3", 0.0612], ["Sr", "2d", "1/3", "2/3", 0.5797], ["N", "1a", 0, 0, 0], ["N", "2d", "1/3", "2/3", 0.3589], ["H", "1b", 0, 0, 0.5], ["I", "2d", "1/3", "2/3", 0.8205]], "relaxed_in": "r²SCAN+rVV10", "starting_structure": "a calculated one, made by putting other elements into a structure from the Materials Project or the Crystallography Open Database and relaxing it with the learned potential PET-OMat"}, "ground_state": {"method": "r²SCAN+rVV10", "program": "dft", "energy_above_hull_meV_per_atom": 9, "band_gap_eV": 2.23, "band_gap_with_spin_orbit_eV": 2.22, "magnetic_order": "none"}, "notes_on_the_results": {"notes": ["The valence bands are as high at M, to within 0.01 eV."]}, "run_times": {"this_property": ["HSE06 single point with band energies, 2 runs (12 atoms): 12 s (25 k-points, bands at 2 k-points) and 26 s (36 k-points, bands at 4 k-points) on 16 vCPUs.", "HSE06+SOC single point with band energies (12 atoms, 25 k-points, bands at 2 k-points): 94 s on 16 vCPUs (Intel Xeon).", "Together these used 35 vCPU-minutes."]}}